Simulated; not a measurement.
{"formula": "ScMnNiP2", "space_group": "I-4m2", "property": "electric field gradients and quadrupole couplings", "method": {"name": "r²SCAN", "program": "our DFT code", "known_error": "In our tests on 74 crystals, none a known magnet or with a U, 83 quadrupole couplings lay typically 10% from the measured ones, but small ones can be far off, and in four salts with nearly degenerate d orbitals Fe's Mössbauer splittings were mostly 1.6 to 3 times too large."}, "notes": ["The gradients are for atoms at rest. Vzz is the tensor's principal value of largest size. A coupling is the size of eQVzz/h, for the isotope's tabulated quadrupole moment Q (Stone, IAEA, INDC(NDS)-0833, 2021).", "The gradient at Ni is less sure than the known error says. In our repeats of gradients over 0.3 × 10²¹ V/m² that passed our other checks, our DFT code's and VASP's sizes differed by over a quarter at 17 of 48 sites of Ni and 12 of 44 of Ir, against 4% of all others.", "The gradients are those of the magnetic state, whose order, uneven filling of the orbitals or slight distortion can give a site a gradient or an asymmetry that the structure's symmetry forbids. Where it makes a site's atoms differ, the largest is given. An NQR line leaves out the hyperfine field of that order, which would split it.", "The remaining notes are on the crystal's structure and ground state.", "r²SCAN can give a metal moments that are too large, or that the real one lacks, and can choose the wrong order."], "caution": "Some of these results are doubtful; see the notes after them.", "values": {"sites": {"Sc": {"Vzz_1e21_V_per_m2": -1.18, "asymmetry": 0.0, "Vzz_axis": "along c", "isotope": "45Sc", "quadrupole_coupling_size_MHz": 6.29, "highest_NQR_line_MHz": 1.35}, "Mn": {"Vzz_1e21_V_per_m2": -1.59, "asymmetry": 0.0, "isotope": "55Mn", "quadrupole_coupling_size_MHz": 12.7, "highest_NQR_line_MHz": 3.82}, "Ni": {"Vzz_1e21_V_per_m2": 0.87, "asymmetry": 0.0, "isotope": "61Ni", "quadrupole_coupling_size_MHz": 3.42, "highest_NQR_line_MHz": 1.71}, "P": {"Vzz_1e21_V_per_m2": 5.04, "asymmetry": 0.6}}}, "structure": {"cell": {"a": 3.74, "c": 9.685}, "sites": [["Sc", "2a", 0, 0, 0], ["Mn", "2c", 0, 0.5, 0.25], ["Ni", "2d", 0, 0.5, 0.75], ["P", "4e", 0, 0, 0.3844]], "relaxed_in": "r²SCAN", "starting_structure": "a calculated one from the Alexandria database"}, "ground_state": {"method": "r²SCAN", "program": "our DFT code", "energy_above_hull_meV_per_atom": 170, "magnetic_order": "antiferromagnetic"}, "notes_on_the_results": {"notes": ["At Mn, Ni and P, a coarser mesh of k-points may change the gradient by up to a quarter, or by 0.04 × 10²¹ V/m² where it is small.", "The remaining notes are on the crystal's structure and ground state.", "Against the structure on which the magnetic orders were first compared, the lowest one's relaxation strains the crystal by up to 1.6%."]}, "run_times": {"this_property": ["Our DFT code, r²SCAN single point with electric field gradients, 2 runs (10 atoms, spin-polarised): 70 s (1,352 k-points) and 93 s (2,904 k-points) on 16 vCPUs (AMD EPYC)."]}}